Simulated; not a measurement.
{"formula": "MgSnO3", "space_group": "R-3", "property": "phonon spectrum", "method": {"name": "harmonic phonons by finite displacements in r²SCAN", "program": "The DFT code for the forces and phonopy 4.13 for the interpolation, with our own scripts for the force constants and sums", "known_error": "In our tests of r²SCAN on insulators without moments, the highest optical frequency at Γ, without any longitudinal shift, was typically 1.3% from the measured one (91 crystals) and the entropy at 298 K 1.2% (62), with nine in ten within about 6 and 4%, but one soft polar mode was 30% too low."}, "notes": ["The force constants are from frozen waves at 4 distinct wavevectors, on a superlattice that is at least 10 Å across.", "The LO–TO splitting is from Born charges and ε∞ found by perturbation theory with r²SCAN.", "The optical frequencies at Γ are without the shift of the longitudinal modes.", "The sums over the modes are given whether or not the crystal survives to each temperature, and leave out anharmonicity and thermal expansion.", "An instability between the calculated wavevectors could be missed, as could a weak one to a uniform strain.", "The Debye temperature is that of a Debye spectrum with the same mean frequency, and can lie far from the usual one, which rests on the sound waves.", "The dispersion's lines are in the reciprocal axes of the conventional cell, and run from Γ up to the wave that doubles the primitive cell. A point with * is interpolated, which is least sure for the lowest branches, and can make a real mode imaginary. At ζ = 0 the longitudinal modes have their shift for that direction.", "Wavevectors q are in the reciprocal axes of the conventional cell.", "The values leave out spin–orbit coupling.", "The remaining notes are on the crystal's structure and ground state.", "The gap in r²SCAN is typically 20 to 30% too narrow, by our tests."], "values": {"has_imaginary_modes": false, "highest_frequency_cm-1": 693, "optical_frequencies_at_gamma_cm-1": [160, 251, 251, 257, 257, 279, 279, 295, 297, 344, 344, 345, 345, 375, 399, 438, 438, 475, 475, 490, 541, 541, 553, 613, 633, 633, 640], "highest_longitudinal_frequency_at_gamma_cm-1": 693, "frequencies_at_zone_boundary_cm-1": {"q = (0, 0, 3/2)": [98, 98, 140, 165, 194, 194, 264, 264, 275, 330, 330, 332, 342, 342, 348, 348, 365, 434, 442, 442, 461, 461, 558, 586, 586, 595, 602, 602, 651, 668], "q = (0, 1/2, 1)": [107, 129, 144, 173, 198, 214, 225, 253, 258, 291, 301, 308, 330, 343, 365, 373, 398, 398, 433, 468, 488, 504, 522, 558, 574, 589, 607, 639, 641, 664], "q = (1/2, 0, 1/2)": [109, 122, 124, 155, 202, 207, 250, 275, 279, 285, 294, 320, 328, 337, 343, 367, 379, 428, 455, 457, 466, 501, 509, 533, 566, 579, 638, 639, 662, 662]}, "dispersion_cm-1": {"(ζ, 0, 0)": {"ζ = 0": [0, 0, 0, 160, 251, 251, 257, 258, 279, 279, 295, 297, 344, 345, 345, 375, 397, 399, 438, 438, 475, 490, 520, 541, 553, 613, 633, 633, 640, 693], "ζ = 3/4*": [94, 112, 136, 150, 218, 220, 234, 250, 286, 303, 309, 326, 332, 338, 348, 366, 377, 417, 449, 451, 475, 493, 542, 546, 574, 581, 622, 626, 651, 668], "ζ = 3/2": [107, 129, 144, 173, 198, 214, 225, 253, 258, 291, 301, 308, 330, 343, 365, 373, 398, 398, 433, 468, 488, 504, 522, 558, 574, 589, 607, 639, 641, 664]}, "(ζ, ζ, 0)": {"ζ = 0": [0, 0, 0, 160, 251, 251, 257, 258, 279, 279, 295, 297, 344, 345, 345, 375, 397, 399, 438, 438, 475, 490, 520, 541, 553, 613, 633, 633, 640, 693], "ζ = 1/3*": [114, 127, 134, 170, 171, 216, 233, 260, 277, 284, 305, 322, 332, 340, 350, 354, 392, 419, 442, 454, 486, 503, 523, 537, 564, 585, 625, 640, 654, 662], "ζ = 1/2": [107, 129, 144, 173, 198, 214, 225, 253, 258, 291, 301, 308, 330, 343, 365, 373, 398, 398, 433, 468, 488, 504, 522, 558, 574, 589, 607, 639, 641, 664]}, "(0, 0, ζ)": {"ζ = 0": [0, 0, 0, 160, 251, 251, 257, 257, 279, 279, 297, 344, 344, 345, 345, 368, 392, 399, 438, 438, 475, 475, 541, 541, 553, 602, 633, 633, 640, 674], "ζ = 3/4*": [66, 66, 111, 153, 218, 218, 259, 259, 285, 309, 309, 339, 339, 352, 352, 352, 368, 426, 438, 438, 471, 471, 556, 556, 556, 597, 624, 624, 647, 671], "ζ = 3/2": [98, 98, 140, 165, 194, 194, 264, 264, 275, 330, 330, 332, 342, 342, 348, 348, 365, 434, 442, 442, 461, 461, 558, 586, 586, 595, 602, 602, 651, 668]}}, "density_of_states": {"bin_width_cm-1": 40, "percent_of_modes": [0, 1, 5, 6, 3, 7, 7, 11, 11, 7, 5, 7, 6, 5, 6, 7, 6, 0]}, "mean_frequency_cm-1": 382, "mean_frequency_by_element_cm-1": {"Mg": 312, "Sn": 215, "O": 462}, "debye_temperature_of_the_mean_frequency_K": 733, "widest_gap_cm-1": 0, "zero_point_energy_meV_per_atom": 71.1, "vibrational_free_energy_meV_per_atom": {"50 K": 71, "100 K": 70, "200 K": 64, "298 K": 50, "600 K": -26, "1000 K": -182}, "vibrational_entropy_J_per_K_mol_atoms": {"50 K": 0.6, "100 K": 3.0, "200 K": 9.8, "298 K": 16.3, "600 K": 31.1, "1000 K": 43.2}, "isochoric_heat_capacity_J_per_K_mol_atoms": {"50 K": 1.6, "100 K": 5.9, "200 K": 14.1, "298 K": 18.6, "600 K": 23.0, "1000 K": 24.2}, "isochoric_specific_heat_at_298_K_J_per_g_K": 0.486, "mean_on_site_force_constant_N_per_m": {"Mg": 151, "Sn": 446, "O": 220}, "rms_displacement_along_one_axis_at_298_K_Å": {"Mg": 0.072, "Sn": 0.056, "O": 0.07}, "rms_displacement_along_one_axis_at_0_K_Å": {"Mg": 0.05, "Sn": 0.03, "O": 0.052}, "rms_displacement_by_axis_at_298_K_Å": {"Mg": {"c": 0.073, "perpendicular to c": 0.071}, "Sn": {"c": 0.06, "perpendicular to c": 0.054}, "O": {"c": 0.073, "perpendicular to c": 0.069}}}, "structure": {"cell": {"a": 5.265, "c": 14.102}, "sites": [["Mg", "6c", 0, 0, 0.1435], ["Sn", "6c", 0, 0, 0.3523], ["O", "18f", 0.0056, 0.3031, 0.2512]], "relaxed_in": "r²SCAN", "starting_structure": "a calculated one from the Materials Project"}, "ground_state": {"method": "r²SCAN", "program": "dft", "energy_above_hull_meV_per_atom": 9, "magnetic_order": "none"}, "notes_on_the_results": {"notes": ["The zone's boundary is listed only where a wave doubles the cell. The softest mode there has 79% of its kinetic energy on Sn and 18% on O, and moves the atoms mostly perpendicular to c. Sn moves furthest.", "The spectrum has no gap wider than 6 cm⁻¹."]}, "run_times": {"this_property": ["r²SCAN single point, 48 runs: from 9 s (10 atoms, 128 k-points) to 33 s (20 atoms, 64 k-points) on 4 vCPUs (AMD EPYC), summing to 19 min.", "r²SCAN DFPT permittivity and Born charges with their ground state (10 atoms, 98 k-points, further k-points of its own for the field's response): 9 s on 16 vCPUs (AMD EPYC).", "phonopy, phonon spectrum and thermal properties from given force constants (10 atoms): 6 s on 4 vCPUs (AMD EPYC).", "phonopy, phonon density of states from given force constants (10 atoms): 4 s on 4 vCPUs (AMD EPYC).", "phonopy, phonon dispersion from given force constants (10 atoms): 2 s on 4 vCPUs (AMD EPYC).", "Together these used 79 vCPU-minutes."]}}